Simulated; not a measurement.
{"formula": "VSe2", "space_group": "P-3m1", "property": "a calculation that gave no result", "of": "the optical frequencies, with the atoms that move in each", "method": {"name": "lattice dynamics at Γ, starting from the crystal as relaxed in r²SCAN+D3", "program": "our DFT code", "in_general": "The harmonic frequencies at the zone centre of the primitive cell are calculated in the ground state's own method and magnetic order, for a metal or an insulator. They leave out the longitudinal shift, anharmonicity and the rest of the zone, so they can't show that a crystal is stable. Against 15 or more crystals' measurements, r²SCAN's and HSE06's highest frequency was typically 2 or 3% off, more if soft. Our DFT code gives the force constants, or VASP the forces on displaced atoms, from which our own scripts take them. The scripts impose the crystal's symmetry and the acoustic sum rule, and find the modes."}, "notes": ["Its times may leave out other runs that it had begun."], "structure": {"cell": {"a": 3.4, "c": 6.085}, "sites": [["V", "1a", 0, 0, 0], ["Se", "2d", "1/3", "2/3", 0.2513]], "relaxed_in": "r²SCAN+D3", "starting_structure": "a calculated one from the Materials Project"}, "notes_on_the_results": {"notes": ["The electrons, or their response, did not reach self-consistency."]}, "run_times": {"this_calculation": ["Our DFT code, r²SCAN+D3 finite-difference Γ-point phonons with their ground state, with its SCF unconverged, 2 runs (3 atoms, 3,993 k-points, spin-polarised): 10 to 11 min each on 16 vCPUs."]}}